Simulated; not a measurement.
{"formula": "Y8Se", "space_group": "P-62m", "property": "relaxed structure and formation energy", "method": {"name": "r²SCAN", "program": "dft", "known_error": "On alloys and other crystals with few anions or none in our tests, it missed measured formation enthalpies by 0.05 eV per atom and volumes by 1.5% on average. Its competing phases and elements may have used any of our builds. Put on one zero, their energies agreed within 0.13 meV per atom in nine of ten, but about one magnetic run in fifty ended in another state."}, "notes": ["A learned potential took the relaxation's first steps, and DFT finished it. No distortion of lower symmetry was looked for, except any that an order of spins or orbitals brings, so the crystal may be unstable against one.", "The hull is built from a list of measured and predicted phases of these elements, in the same method. Most of those were relaxed by a learned potential and then loosely by DFT, which in a few left the potential's cell as it was.", "In our tests the cohesive energies of 22 transition metals missed by 0.4 eV per atom on average, and a compound carries its elements' errors in proportion.", "The states at the Fermi level are averaged over about 0.1 eV.", "A label such as Y1 counts that element's sites, in the structure's order.", "The formation energy is relative to hcp Y (ferromagnetic in r²SCAN, unlike the real metal; the moments lower that metal by about 40 meV per Y atom) and trigonal Se.", "Our list of phases has no other structure of this formula, so none was compared."], "caution": "Some of these results are doubtful; see the notes after them.", "structure": {"cell": {"a": 9.191, "c": 3.809}, "sites": [["Y", "2c", "1/3", "2/3", 0], ["Y", "3f", 0.2527, 0, 0], ["Y", "3g", 0.6026, 0, 0.5], ["Se", "1b", 0, 0, 0.5]], "relaxed_in": "r²SCAN", "before_relaxation": {"source": "a calculated one from the Open Quantum Materials Database", "space_group": "P-62m", "cell": {"a": 9.119, "c": 3.784}, "sites": [["Y", "2c", "1/3", "2/3", 0], ["Y", "3f", 0.255, 0, 0], ["Y", "3g", 0.6083, 0, 0.5], ["Se", "1b", 0, 0, 0.5]]}}, "values": {"formation_energy_eV_per_atom": -0.405, "energy_above_hull_meV_per_atom": 43, "cohesive_energy_eV_per_atom": 4.35, "band_gap_eV": 0.0, "states_at_fermi_level_per_eV_per_atom": 0.76, "unenhanced_sommerfeld_coefficient_mJ_per_K2_per_mol_of_atoms": 1.79, "density_g_per_cm3": 4.71, "volume_Å3_per_atom": 30.96, "magnetic_order": "ferrimagnetic", "kind_of_order_is_decided_in_this_method": true, "net_moment_μB_per_formula_unit": 0.15, "dimensions_of_bonding": 3, "is_polar": false, "nearest_neighbours_Å": {"Y–Se": 3.0, "Y–Y": 3.4}, "neighbours": {"Y1": "11 Y (6 at 3.40, 3 at 3.49 and 2 at 3.81 Å)", "Y2": "2 Se at 3.00 Å (79° apart) and 10 Y at 3.49 to 3.81 Å", "Y3": "12 Y at 3.40 to 3.81 Å and 1 Se at 3.65 Å", "Se": "9 Y (6 at 3.00 and 3 at 3.65 Å) [SeY₆ trigonal prism]"}, "lowest_mixture_of_other_formulas": [{"formula": "Y", "share_of_atoms": 0.722}, {"formula": "Y3Se2", "space_group": "R-3m", "share_of_atoms": 0.278, "formation_energy_eV_per_atom": -1.616, "structure_is_from": "Alexandria"}], "energy_above_that_mixture_meV_per_atom": 43}, "notes_on_the_results": {"notes": ["The relaxed crystal is itself among the listed phases, one from OQMD.", "DFT often gives a metal weak moments that the real one lacks, so this one's may not be real.", "In its magnetic order, a distortion shifts atoms by up to 0.02 Å, which is averaged out in the structure that is given."]}, "run_times": {"relaxation_and_ground_state": ["The learned potential PET-MAD, first guess at the structure, which DFT may not use (9 atoms): 11 s on 4 vCPUs (AMD EPYC).", "r²SCAN single point, 4 runs (9 atoms): from 12 s (250 k-points, light settings) to 57 s (250 k-points, spin-polarised, light settings) on 4 vCPUs (AMD EPYC), summing to 2.4 min.", "r²SCAN single point, 10 runs (spin-polarised): from 22 s (9 atoms, 468 k-points) to 3.9 min (18 atoms, 180 k-points, light settings) on 16 vCPUs (AMD EPYC), summing to 14 min.", "r²SCAN relaxation, 4 runs (spin-polarised): from 22 s (9 atoms, 160 k-points, 5 steps) to 7.3 min (18 atoms, 324 k-points, 3 steps) on 16 vCPUs (AMD EPYC), summing to 17 min.", "r²SCAN single point with band energies (18 atoms, 324 k-points, bands at 139 k-points, spin-polarised): 5.5 min on 16 vCPUs (AMD EPYC).", "Together these used 10 vCPU-hours."]}}